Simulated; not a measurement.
{"formula": "Na2Ti3O7", "space_group": "P2_1/m", "property": "relaxed structure and ground state", "method": {"name": "vdW-DF2", "program": "VASP 6.6.1", "in_general": "The crystal is relaxed with density functional theory in VASP, a plane-wave PAW code, using vdW-DF2, a nonlocal van der Waals functional, with spin. DFT starts from a learned potential's guess (PET-MAD or PET-OMat) where that lies near the starting structure, and from the starting structure too where the guess goes far. A few collinear magnetic orders are tried wherever a moment survives, and the relaxation keeps the starting symmetry unless such an order lowers it. All this is at 0 K, for perfectly ordered crystals, without zero-point energy, spin–orbit coupling or a Hubbard U. VASP gives the energies, forces and stresses, and our own optimiser moves the atoms and the cell, with the stress corrected for the finite cutoff."}, "structure": {"cell": {"a": 8.724, "b": 3.839, "c": 9.382, "beta": 101.87}, "sites": [["Na", "2e", 0.0001, 0.25, 0.1549], ["Na", "2e", 0.1825, 0.25, 0.5991], ["Ti", "2e", 0.533, 0.25, 0.2792], ["Ti", "2e", 0.65, 0.25, 0.9849], ["Ti", "2e", 0.7496, 0.25, 0.6718], ["O", "2e", 0.3057, 0.25, 0.3189], ["O", "2e", 0.415, 0.25, 0.045], ["O", "2e", 0.5137, 0.25, 0.7522], ["O", "2e", 0.6553, 0.25, 0.4595], ["O", "2e", 0.7209, 0.25, 0.1862], ["O", "2e", 0.8264, 0.25, 0.9093], ["O", "2e", 0.946, 0.25, 0.657]], "relaxed_in": "vdW-DF2", "starting_structure": "a measured one from the Crystallography Open Database", "before_relaxation": {"space_group": "P2_1/m", "cell": {"a": 8.571, "b": 3.804, "c": 9.135, "beta": 101.57}, "sites": [["Na", "2e", 0.008, 0.25, 0.154], ["Na", "2e", 0.182, 0.25, 0.595], ["Ti", "2e", 0.5278, 0.25, 0.2806], ["Ti", "2e", 0.642, 0.25, 0.9811], ["Ti", "2e", 0.7467, 0.25, 0.673], ["O", "2e", 0.291, 0.25, 0.313], ["O", "2e", 0.405, 0.25, 0.031], ["O", "2e", 0.497, 0.25, 0.745], ["O", "2e", 0.64, 0.25, 0.473], ["O", "2e", 0.721, 0.25, 0.195], ["O", "2e", 0.814, 0.25, 0.885], ["O", "2e", 0.938, 0.25, 0.645]]}}, "values": {"volume_Å3_per_atom": 12.81, "density_g_per_cm3": 3.26, "formation_energy_eV_per_atom": -3.084, "band_gap_eV": 2.89, "least_direct_gap_eV": 2.92, "magnetic_order": "none"}, "measured": ["Measured at an unlisted temperature: a = 8.571 Å, b = 3.804 Å, c = 9.135 Å and β = 101.57° (Andersson and Wadsley, Acta Crystallographica 14, 1245, 1961; COD 2310331). The relaxed volume is 5.4% larger. In the measured cell, the relaxed fractional coordinates put every atom within 0.23 Å of its measured place. One O atom's nearest neighbours in the measured crystal include Ti at 1.91 Å, and in the relaxed one those two lie 2.19 Å apart."], "notes_on_the_results": {"notes": ["Relaxed Na₂Ti₃O₇: space group P2_1/m, 24 atoms in the primitive cell, 12.81 Å³ per atom, 3.26 g/cm³", "Neighbours: Na1 has 7 O at 2.48 to 2.79 Å. Na2 has 9 O (1 at 2.24 and 8 at 2.51 to 3.10 Å). Ti1 and Ti2 have 6 O at 1.81 to 2.26 Å [TiO₆ octahedron, uneven bonds, angles 78 to 105°]. Ti3 has 6 O (1 at 1.75 and 5 at 1.99 to 2.33 Å) [TiO₆ octahedron, uneven bonds, angles 75 to 105°]. O1 has 3 Ti (2 at 1.99 and 1 at 2.09 Å) and 1 Na at 2.79 Å. O2 has 4 Ti (2 at 2.00, 1 at 2.23 and 1 at 2.24 Å). O3 has 4 Ti (2 at 1.97, 1 at 2.26 and 1 at 2.33 Å, the nearest two 154° apart). O4 has 2 Ti at 1.81 and 1.99 Å (168° apart) and 2 Na at 2.51 Å. O5 has 2 Ti at 1.86 and 2.01 Å (108° apart) and 3 Na (1 at 2.51 and 2 at 2.78 Å). O6 has 2 Ti at 1.82 and 2.19 Å (107° apart) and 3 Na (1 at 2.48 and 2 at 2.59 Å). O7 has 1 Ti at 1.75 Å and 5 Na (1 at 2.24, 2 at 2.58 and 2 at 3.10 Å). The shortest Na–Ti distance is 3.10 Å, Ti–Ti 3.13 Å and Na–Na 3.48 Å.", "DFT ends in this structure both from the starting structure and from a learned potential's guess.", "Formation energy: −3.084 eV per atom, from bcc Na (space group Im-3m), hcp Ti (space group P6_3/mmc) and O₂ molecules.", "Magnetism: no moments survive from a start with parallel spins.", "Band gap (vdW-DF2): 2.89 eV, indirect, from Γ to the zone-boundary point k = (0, 0, 0.5). The least direct gap is 2.92 eV, at Γ. Here k is in the reciprocal axes of the conventional cell."]}, "run_times": {"this_calculation": ["The learned potential PET-MAD, first guess at the structure, which DFT may not use (24 atoms): 17 s on 4 vCPUs (Intel Xeon).", "VASP, vdW-DF2 single point, 3 runs (24 atoms): from 70 s (16 k-points, spin-polarised, light settings) to 3.3 min (72 k-points) on 32 vCPUs (AMD EPYC), summing to 6.6 min.", "The learned potential PET-OMat, finite-difference Hessian to precondition DFT's relaxation, 2 runs (24 atoms): 10 to 14 s each on 4 vCPUs (AMD EPYC).", "VASP, vdW-DF2 relaxation, 2 runs (24 atoms): 5.6 min (16 k-points, 5 steps) and 9.2 min (12 k-points, 10 steps) on 32 vCPUs (AMD EPYC).", "VASP, vdW-DF2 single point with band energies (24 atoms, 30 k-points, bands at 169 k-points): 8.8 min on 32 vCPUs (Intel Xeon).", "Together these used 16 vCPU-hours."]}}